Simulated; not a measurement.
{"formula": "HgO2", "space_group": "C2/m", "property": "relaxed structure and formation energy", "method": {"name": "r²SCAN+rVV10", "program": "dft", "known_error": "On crystals of molecules or chains in our tests, it missed measured formation enthalpies by 0.07 eV per atom and volumes by 3% on average. Its competing phases and elements may have used any of our builds. Put on one zero, their energies agreed within 0.13 meV per atom in nine of ten, but about one magnetic run in fifty ended in another state."}, "notes": ["The values with spin–orbit coupling rest on a further run, with no atom moved. All the others leave it out.", "The hull is built from a list of measured and predicted phases of these elements, in the same method. Most of those were relaxed by a learned potential and then loosely by DFT, which in a few left the potential's cell as it was.", "The formation energy is relative to solid Hg and O₂ molecules.", "A real form can lie above another if it is made at high pressure or temperature. DFT can also misrank two forms, as r²SCAN puts rutile above anatase, and hcp Co above bcc."], "caution": "Some of these results are doubtful; see the notes after them.", "structure": {"cell": {"a": 4.685, "b": 4.915, "c": 4.093, "beta": 115.03}, "sites": [["Hg", "2a", 0, 0, 0], ["O", "4i", 0.4796, 0, 0.313]], "relaxed_in": "r²SCAN+rVV10", "before_relaxation": {"source": "a measured one from the Crystallography Open Database", "space_group": "C2/m", "cell": {"a": 4.47, "b": 5.459, "c": 3.519, "beta": 108.45}, "sites": [["Hg", "2a", 0, 0, 0], ["O", "4i", 0.476, 0, 0.28]]}}, "values": {"formation_energy_eV_per_atom": -0.002, "energy_above_hull_meV_per_atom": 320, "cohesive_energy_eV_per_atom": 2.15, "band_gap_eV": 0.71, "gap_is_direct": false, "least_direct_gap_eV": 1.54, "density_g_per_cm3": 9.05, "volume_Å3_per_atom": 14.23, "magnetic_order": "none", "formation_energy_with_spin_orbit_eV_per_atom": 0.003, "band_gap_with_spin_orbit_eV": 0.69, "least_direct_gap_with_spin_orbit_eV": 1.54, "dimensions_of_bonding": 1, "is_polar": false, "nearest_neighbours_Å": {"O–O": 1.46, "Hg–O": 2.06}, "neighbours": {"Hg": "8 O (2 at 2.06, 4 at 2.79 and 2 at 2.84 Å, the nearest two 180° apart) [2 more O at 3.20 Å]", "O": "1 O at 1.46 Å and 4 Hg (1 at 2.06, 2 at 2.79 and 1 at 2.84 Å)"}, "shortest_distances_of_other_pairs_Å": {"Hg–Hg": 3.4}, "lowest_mixture_of_other_formulas": [{"formula": "HgO", "space_group": "Pnma", "share_of_atoms": 0.667, "formation_energy_eV_per_atom": -0.448, "structure_is_from": "the Materials Project"}, {"formula": "O2", "space_group": "C2/m", "share_of_atoms": 0.333, "formation_energy_eV_per_atom": -0.068, "structure_is_from": "the Materials Project"}], "energy_above_that_mixture_meV_per_atom": 320}, "measured": ["The calculation began from the structure of COD 1541145 (Zeitschrift für anorganische und allgemeine Chemie 528, 191, 1985).", "Measured on HgO2 (Pbca): volume 14.62 Å³/atom (diffraction)."], "notes_on_the_results": {"notes": ["DFT reaches this structure both by itself and after a learned potential has taken the relaxation's first steps. No distortion of lower symmetry was looked for, except any that an order of spins or orbitals brings, so the crystal may be unstable against one.", "The crystal's relaxation moved far from the starting structure.", "Its cell's c ends 16% longer than in the measured structure from which it began, which is beyond the usual error.", "Through its 8 O, Hg shares edges with 12 Hg.", "The strongest bonds, judged by their lengths, form chains, and the shortest contact between those is O–O at 2.65 Å.", "Another structure of this formula, a measured one (COD 1539442) in space group Pbca, lies 18 meV per atom below the crystal. That structure has a formation energy of −0.020 eV per atom and 14.5 Å³ per atom, and is listed with 12 atoms in its primitive cell. On its own mesh of k-points, that structure's gap is 0.7 eV in r²SCAN+rVV10 (a full calculation, which looks between those k-points, may find it up to 1 eV narrower, or closed).", "No moments survive from a start with parallel spins.", "The band gap is indirect, from the zone-boundary point k = (0.5, 0.5, −0.5) to a point near k = (0.1, 0, −0.4). The least direct gap lies at a point near k = (0.07, 0.16, −0.33). Here k is in the reciprocal axes of the conventional cell.", "At its size, the gap in r²SCAN+rVV10 is typically 20 to 40% too narrow, by our tests, and can be under half the real one."]}, "run_times": {"relaxation_and_ground_state": ["The learned potential PET-MAD, first guess at the structure, which DFT may not use (3 atoms): 14 s on 4 vCPUs (Intel Xeon).", "r²SCAN+rVV10 single point, 5 runs (3 atoms): from 6 s (288 k-points) to 11 s (1,024 k-points) on 4 vCPUs (Intel Xeon), summing to 48 s.", "r²SCAN+rVV10 relaxation, 4 runs (3 atoms): from 9 s (420 k-points, 2 steps) to 35 s (384 k-points, 18 steps) on 4 vCPUs (Intel Xeon), summing to 72 s.", "r²SCAN+rVV10 relaxation (3 atoms, 896 k-points, 2 steps): 7 s on 16 vCPUs (AMD EPYC).", "r²SCAN+rVV10 single point with band energies, 3 runs (3 atoms, 567 k-points): from 3 s (bands at 47 k-points) to 12 s (bands at 774 k-points) on 4 vCPUs, summing to 25 s.", "r²SCAN+rVV10+SOC single point with band energies (3 atoms, 288 k-points, bands at 14 k-points): 10 s on 4 vCPUs (Intel Xeon).", "Together these used 13 vCPU-minutes."]}}